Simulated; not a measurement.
{"formula": "TiCu4ZnGa2", "space_group": "P4/mmm", "property": "relaxed structure and formation energy", "method": {"name": "r²SCAN", "program": "dft", "known_error": "On alloys and other crystals with few anions or none in our tests, it missed measured formation enthalpies by 0.05 eV per atom and volumes by 1.5% on average. Its competing phases and elements may have used any of our builds. Put on one zero, their energies agreed within 0.13 meV per atom in nine of ten, but about one magnetic run in fifty ended in another state."}, "notes": ["A learned potential took the relaxation's first steps, and DFT finished it. No distortion of lower symmetry was looked for, except any that an order of spins or orbitals brings, so the crystal may be unstable against one.", "The hull is built from a list of measured and predicted phases of these elements, in the same method. Most of those were relaxed by a learned potential and then loosely by DFT, which in a few left the potential's cell as it was.", "In our tests the cohesive energies of 22 transition metals missed by 0.4 eV per atom on average, and a compound carries its elements' errors in proportion.", "The states at the Fermi level are averaged over about 0.1 eV.", "A label such as Ga1 counts that element's sites, in the structure's order.", "Our list of phases has no other structure of this formula, so none was compared."], "structure": {"cell": {"a": 3.968, "c": 6.665}, "sites": [["Ti", "1a", 0, 0, 0], ["Cu", "4i", 0, 0.5, 0.2614], ["Zn", "1d", 0.5, 0.5, 0.5], ["Ga", "1b", 0, 0, 0.5], ["Ga", "1c", 0.5, 0.5, 0]], "relaxed_in": "r²SCAN", "before_relaxation": {"source": "a calculated one from the Open Quantum Materials Database", "space_group": "P4/mmm", "cell": {"a": 4.112, "c": 6.301}, "sites": [["Ti", "1a", 0, 0, 0], ["Cu", "4i", 0, 0.5, 0.2594], ["Zn", "1d", 0.5, 0.5, 0.5], ["Ga", "1b", 0, 0, 0.5], ["Ga", "1c", 0.5, 0.5, 0]]}}, "values": {"formation_energy_eV_per_atom": -0.166, "energy_above_hull_meV_per_atom": 72, "cohesive_energy_eV_per_atom": 3.59, "band_gap_eV": 0.0, "states_at_fermi_level_per_eV_per_atom": 0.32, "unenhanced_sommerfeld_coefficient_mJ_per_K2_per_mol_of_atoms": 0.77, "density_g_per_cm3": 8.02, "volume_Å3_per_atom": 13.11, "magnetic_order": "none", "dimensions_of_bonding": 3, "is_polar": false, "nearest_neighbours_Å": {"Cu–Ga": 2.54, "Cu–Zn": 2.54, "Ti–Cu": 2.64}, "neighbours": {"Ti": "8 Cu at 2.64 Å and 4 Ga at 2.81 Å [cuboctahedron]", "Cu": "2 Zn at 2.54 Å, 4 Ga (2 at 2.54 and 2 at 2.64 Å), 2 Ti at 2.64 Å and 4 Cu at 2.81 Å", "Zn": "8 Cu at 2.54 Å and 4 Ga at 2.81 Å [cuboctahedron]", "Ga1": "8 Cu at 2.54 Å and 4 Zn at 2.81 Å [cuboctahedron]", "Ga2": "8 Cu at 2.64 Å and 4 Ti at 2.81 Å [cuboctahedron]"}, "shortest_distances_of_other_pairs_Å": {"Ti–Ti": 3.97, "Zn–Zn": 3.97, "Ga–Ga": 3.97}, "lowest_mixture_of_other_formulas": [{"formula": "Cu3Zn", "space_group": "Pm-3m", "share_of_atoms": 0.5, "formation_energy_eV_per_atom": -0.076, "structure_is_by_analogy": true}, {"formula": "TiCuGa2", "space_group": "P4/mmm", "share_of_atoms": 0.5, "formation_energy_eV_per_atom": -0.4, "structure_is_from": "OQMD"}], "energy_above_that_mixture_meV_per_atom": 72}, "notes_on_the_results": {"notes": ["The formation energy is relative to ω-Ti (lower in r²SCAN than its usual form), fcc Cu, hcp Zn and α-Ga.", "No lower state came from starting with parallel or opposed spins. The first, coarse run had moments, which died in the relaxation."]}, "run_times": {"relaxation_and_ground_state": ["The learned potential PET-MAD, first guess at the structure, which DFT may not use (8 atoms): 10 s on 4 vCPUs (AMD EPYC).", "r²SCAN single point, 12 runs: from 5 s (8 atoms, 392 k-points, light settings) to 36 s (16 atoms, 150 k-points, spin-polarised, light settings) on 4 vCPUs, summing to 2.8 min.", "r²SCAN single point (16 atoms, 192 k-points, spin-polarised, light settings): 22 s on 16 vCPUs (Intel Xeon).", "r²SCAN relaxation, 2 runs (8 atoms, 384 k-points, spin-polarised, 5 steps): 11 to 21 s each on 16 vCPUs (Intel Xeon).", "r²SCAN single point with band energies (8 atoms, 392 k-points, bands at 205 k-points): 21 s on 4 vCPUs (Intel Xeon).", "Together these used 27 vCPU-minutes."]}}